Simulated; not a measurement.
{"formula": "Sr3GeO", "space_group": "Pnma", "property": "point defect", "of": {"defect": "O vacancy"}, "method": {"name": "DD-RSH-CAM supercell at one k-point, with the atoms held where r²SCAN+rVV10 left them after a search in PBEsol, and corrected for its size", "program": "VASP 6.6.1, with our DFT code for the band gap and the permittivities, our DFT code for the step to the valence-band top, and pydefect 0.10.1 for the correction", "known_error": "Seven anion vacancies' levels were 0.2 eV from measured ones on average. Any check of this hybrid's levels against measurement, here or in the notes, used r²SCAN's step from the supercell's highest filled level to the valence-band top. None was repeated with the hybrid's own step, which is used here. That step is calculated in our DFT code, and is taken to be the same in VASP."}, "notes": ["Charges from +2 to 0 were calculated, in a supercell of 60 atoms whose images lie 10.1 Å apart. There, at one mean-value k-point, away from Γ, VASP relaxed six defect structures with PBEsol, and then, with r²SCAN+rVV10, the best at each charge that the defect held. A relaxation stops, often at its first step in the second functional, once it is predicted to gain under 4 meV more in the first or 8 meV in the second, and that gain is counted. One that runs out of steps may have up to 50 meV left. The size correction (after Kumagai and Oba) uses a static permittivity of 25 to 28 by axis.", "In our tests on nine oxides of Zn, Cd or main-group metals, DD-RSH-CAM's gap was always wider than the measured one, by 0.7 eV on average. So this gap may be too wide, and levels may lie nearer one edge or both than is given."], "caution": "Some of these results are doubtful; see the notes after them.", "values": {"host_band_gap_eV": 0.66, "stable_charges": [1, 0], "further_charges_may_be_stable": true, "transition_levels": [{"charges": "+1/0", "above_valence_band_eV": 0.33, "below_conduction_band_eV": 0.33}]}, "structure": {"cell": {"a": 7.109, "b": 10.06, "c": 7.109}, "sites": [["Sr", "4c", 0.0073, 0.25, 0.0575], ["Sr", "8d", 0.2234, 0.0298, 0.7231], ["Ge", "4c", 0.4804, 0.25, -0.0045], ["O", "4a", 0, 0, 0]], "relaxed_in": "r²SCAN+rVV10", "starting_structure": "a measured one from the Crystallography Open Database"}, "ground_state": {"method": "r²SCAN+rVV10", "program": "our DFT code", "energy_above_hull_meV_per_atom": 0, "magnetic_order": "none"}, "notes_on_the_results": {"notes": ["VASP then ran DD-RSH-CAM on two of the defect's structures and on the perfect cell, with the atoms held. Those are the states that were stable in r²SCAN or might become so, and the hybrid hasn't tested any other charge. The valence-band top is the perfect cell's highest level, moved by DD-RSH-CAM's own step from its k-point to the true top, and the gap of 0.7 eV is DD-RSH-CAM's by our DFT code. The step from the perfect cell's highest filled level to the valence-band top is 0.31 eV, by two DD-RSH-CAM runs in our DFT code on r²SCAN+rVV10's structures: the perfect supercell at its one k-point, and the crystal's own cell on a k-mesh. Having only one k-point shifts that level, usually downwards through the exact exchange, and counting the step from it cancels that error. DD-RSH-CAM's share of exact exchange falls from 100% at short range to 9% at long range, which is the inverse of the crystal's electronic permittivity, and is half way between at 0.4 Å.", "As the Fermi level rises through the gap, the defect's charge goes from +1 to 0. (+1/0) lies 0.33 eV above the valence-band top and 0.33 eV below the conduction-band bottom. No negative state was found to be stable in the gap.", "Counting from the valence-band top, the study from r²SCAN+rVV10's energies, in HSE06's gap of 0.7 eV, has (+1/0) at 0.41 eV. That puts (+1/0) 0.32 eV below HSE06's conduction-band bottom.", "At a charge of +1, with one unpaired electron and 70% of the atoms' spin on six Sr, its 6 nearest Sr (at first 2.55 Å away) move about 0.1 Å outwards. At a charge of 0, its 6 nearest Sr (at first 2.55 Å away) move about 0.1 Å outwards.", "No run was made at a negative charge, since the search stops where PBEsol shows no level of the defect's own for more electrons, so such a state isn't ruled out.", "The remaining notes are on the crystal's structure and ground state.", "At its size, the gap in r²SCAN+rVV10 is typically 20 to 40% too narrow, by our tests, and can be under half the real one."]}, "run_times": {"this_property": ["Our DFT code, r²SCAN DFPT permittivity and Born charges with their ground state (20 atoms, 72 k-points, 576-point k-mesh for the density and further k-points of its own for the field's response): 2.1 min on 32 vCPUs (AMD EPYC).", "Our DFT code, r²SCAN DFPT permittivity and Born charges with their ground state (20 atoms, 294 k-points, further k-points of its own for the field's response): 8.3 min on 16 vCPUs (AMD EPYC).", "Our DFT code, RPA@r²SCAN dielectric matrix at one q-point with its ground state (20 atoms, 2 k-points, 2,121 empty bands, 100 eV screening cutoff): 1.9 min on 16 vCPUs (AMD EPYC).", "Our DFT code, DD-RSH-CAM single point (20 atoms, 32 k-points): 2.1 min on 32 vCPUs (AMD EPYC).", "Our DFT code, r²SCAN single point, 2 runs (20 atoms): 15 s (24 k-points) and 24 s (72 k-points) on 4 vCPUs (AMD EPYC).", "Our DFT code, r²SCAN single point with band energies (20 atoms, 54 k-points, bands at 74 k-points): 22 s on 16 vCPUs (AMD EPYC).", "Our DFT code, r²SCAN single point with band energies, 2 runs (20 atoms): 18 s (32 k-points, bands at 4 k-points) and 21 s (54 k-points, bands at 5 k-points) on 4 vCPUs (AMD EPYC).", "Our DFT code, HSE06 single point (20 atoms, 32 k-points): 92 s on 32 vCPUs (AMD EPYC).", "Our DFT code, r²SCAN DFPT Γ-point phonons, permittivity and Born charges with their ground state (20 atoms, 72 k-points): 42 min on 16 vCPUs (AMD EPYC).", "pydefect, finite-size charge corrections, 7 runs: 1 to 3 s each on 4 vCPUs, summing to 17 s.", "Our DFT code, DD-RSH-CAM single point of the perfect supercell for the step to the valence-band top (60 atoms, 1 k-point): 68 s on 16 vCPUs (Intel Xeon).", "Our DFT code, DD-RSH-CAM single point with band edges for the step to the valence-band top (20 atoms, 48 k-points): 2.5 min on 16 vCPUs (Intel Xeon).", "Its runs, timed or not, include those on the perfect crystal, and the semilocal search for the defect's structures."]}}